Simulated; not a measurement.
{"formula": "V2IrPd", "space_group": "Pmmn", "property": "magnetic ground state among collinear orders", "method": {"name": "r²SCAN", "program": "dft", "known_error": "On metals of V to Ni other than oxides and halides in our tests, it told rightly whether a magnet has a net moment or is an antiferromagnet in 82 of 96, made strong magnets' net moments 14% too large on average, and gave moments to 13 of 22 that have no magnetic order. Its competing phases and elements may have used any of our builds. Put on one zero, their energies agreed within 0.13 meV per atom in nine of ten, but about one magnetic run in fifty ended in another state."}, "notes": ["The moments are spins alone, and a site's is that within a sphere whose radius is about 0.4 of its atom's shortest bond.", "The values with spin–orbit coupling rest on a further run, with no atom moved and the spins started along c. All the others leave it out.", "Plain r²SCAN's moments in the antiferromagnetic metals that we tested were about right where the measured ones are large, but 1 to 2 μB too high where those are about 2 μB or less. Plain r²SCAN also gives moments, small or large, to many metals that have no magnetic order."], "caution": "Some of these results are doubtful; see the notes after them.", "values": {"magnetic_order": "antiferromagnetic", "kind_of_order_is_decided_in_this_method": true, "net_moment_μB_per_formula_unit": 0.0, "site_moments_μB": {"V": [1.24, -1.24]}, "with_spin_orbit": {"sizes_of_spin_moments_μB": {"V": 1.22}}, "without_it_on_the_same_k_points": {"sizes_of_spin_moments_μB": {"V": 1.24}}, "list_of_orders": [{"order": "the ground state's order (spins opposed in none of the V–V pairs at 2.69 Å, 2/3 at 2.75 Å, half at 3.72 Å and all at 4.69 Å)", "energy_meV_per_magnetic_atom": -29}, {"order": "spins opposed in all of the V–V pairs at 2.69 Å, 1/3 at 2.75 Å, all at 3.72 Å and all at 4.69 Å", "energy_meV_per_magnetic_atom": -29}, {"order": "spins opposed in all of the V–V pairs at 2.69 Å, 1/3 at 2.75 Å, half at 3.72 Å and all at 4.69 Å", "energy_meV_per_magnetic_atom": -25}, {"order": "spins opposed in all of the V–V pairs at 2.69 Å, 1/3 at 2.75 Å, half at 3.72 Å and none at 4.69 Å", "energy_meV_per_magnetic_atom": -21}, {"order": "parallel spins (0.9 μB on V)", "energy_meV_per_magnetic_atom": 0}]}, "structure": {"origin_choice": 2, "cell": {"a": 4.37, "b": 5.474, "c": 4.683}, "sites": [["V", "4e", 0.25, 0.5053, 0.1793], ["Ir", "2a", 0.25, 0.25, 0.6945], ["Pd", "2b", 0.25, 0.75, 0.6726]], "relaxed_in": "r²SCAN", "starting_structure": "a calculated one from the Alexandria database"}, "ground_state": {"method": "r²SCAN", "program": "dft", "energy_above_hull_meV_per_atom": 84}, "notes_on_the_results": {"notes": ["By their coarse meshes of k-points, the list's energies can be several meV off.", "Spins are parallel out to 2.68 Å, and opposed in half of the V–V pairs at 2.76 Å and in all at 2.80 Å.", "This is the lowest state found from 18 collinear starts. The list's distances and energies, per V, are from rougher runs with fewer k-points, on the structure relaxed from parallel spins. With the two compared states relaxed and with the full k-points, this state lies 34 meV per V below parallel spins. The list leaves out further states, from −15.8 up.", "In its magnetic order, a distortion shifts atoms by up to 0.02 Å, which is averaged out in the structure that is given."]}}